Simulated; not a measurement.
{"formula": "MgPdAuSn", "space_group": "F-43m", "property": "Mössbauer parameters", "of": {"nucleus": "197Au"}, "method": {"name": "r²SCAN", "program": "dft", "known_error": "In our tests on ten salts, and no alloy, its splittings missed the measured ones by 0.4 mm/s on average, and by as much where they were small."}, "notes": ["The parameters are for atoms at rest. They are calculated with harder PAW data than usual. Velocities are for the γ ray of 77.3 keV.", "The line was fitted to shifts from −1.47 to +2.45 mm/s, so one outside that range may be further off.", "The values leave out spin–orbit coupling."], "structure": {"cell": {"a": 6.586}, "sites": [["Mg", "4a", 0, 0, 0], ["Pd", "4c", 0.25, 0.25, 0.25], ["Au", "4d", 0.75, 0.75, 0.75], ["Sn", "4b", 0.5, 0.5, 0.5]], "relaxed_in": "r²SCAN", "starting_structure": "a calculated one from the Alexandria database"}, "values": {"sites": {"Au": {"isomer_shift_mm_per_s": null, "quadrupole_splitting_mm_per_s": 0}}}, "ground_state": {"method": "r²SCAN", "program": "dft", "energy_above_hull_meV_per_atom": 92, "magnetic_order": "none"}, "notes_on_the_results": {"notes": ["At Au the isomer shift comes out as +2.92 mm/s.", "By Löwdin's projections, Au's d orbitals hold 9.72 electrons. These counts move charge from anions to cations, so they compare only between sites with like neighbours, and to about 0.03 electron.", "The isomer shift is against a source in Pt, from the density at the nucleus by a straight line that is fitted to the measured shifts of 12 sites. It misses those by nearly a fifth of their range, so the shift isn't given as a value."]}, "run_times": {"this_property": ["r²SCAN single point with electric field gradients, 2 runs (4 atoms, 800 eV cutoff): 52 s (18×18×18 k-mesh) and 2.4 min (24×24×24 k-mesh) on 4 vCPUs (Intel Xeon).", "r²SCAN single point (4 atoms, 14×14×14 k-mesh): 21 s on 4 vCPUs (Intel Xeon).", "Together these used 15 vCPU-minutes."]}}